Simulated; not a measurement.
{"formula": "NiInAtO6", "space_group": "P4_2nm", "property": "band gap", "method": {"name": "HSE06, without phonons or spin–orbit coupling, but for the values that name the coupling", "program": "dft", "known_error": "In our tests on 44 magnetic insulators of 3d metals, HSE06 missed the measured gap, mostly an edge of absorption, by 0.7 eV on average, and was usually too wide."}, "notes": ["Whether the gap is direct is judged in the zone of the magnetic cell, which is twice as large as the crystal's primitive cell and folds its bands.", "HSE06 can hold up moments and open a false gap in a compound that is really a metal, as many with one d electron or a mixed valence are.", "That is with the moments along c, and is only an estimate, since a magnet's band edges may be other states in the two methods.", "The remaining notes are on the crystal's structure and ground state.", "Nearly all the compounds of At from which the hull is built are copies of like elements' compounds, so a missing competing phase is likelier than usual.", "Spin–orbit coupling, left out unless a result names it, is strong in At. In our r²SCAN tests it raised four astatides' formation energies by 0.2 eV per At atom, lowered KAtF₄'s by as much, and narrowed the astatides' gaps by up to 0.9 eV.", "r²SCAN+U can choose the wrong magnetic order, or give one to a crystal that really has none."], "caution": "The crystal's structure or ground state is in some doubt; see the notes after the results.", "structure": {"cell": {"a": 4.794, "c": 9.575}, "sites": [["Ni", "2a", 0, 0, 0], ["In", "2a", 0, 0, 0.3313], ["At", "2a", 0, 0, 0.6663], ["O", "4c", 0.1862, 0.1862, 0.8304], ["O", "4c", 0.198, 0.198, 0.5094], ["O", "4c", 0.203, 0.203, 0.1609]], "relaxed_in": "r²SCAN+U (U = 2.4 eV on Ni)", "starting_structure": "a guess, made by putting other elements into another crystal's structure, with its cell estimated from like compounds, by learned potentials and a fit to DFT's volumes"}, "values": {"band_gap_eV": 0.81, "gap_type": "indirect, but nearly direct", "least_direct_gap_eV": 0.83, "band_gap_with_spin_orbit_eV": 0.83, "sizes_of_the_largest_moments_within_atomic_spheres_μB": {"Ni": 1.7}}, "ground_state": {"method": "r²SCAN+U", "program": "dft", "energy_above_hull_meV_per_atom": 82, "band_gap_eV": 0.06, "band_gap_with_spin_orbit_eV": 0.08, "magnetic_order": "antiferromagnetic"}, "notes_on_the_results": {"notes": ["The gap with spin–orbit coupling is HSE06's, plus the 0.02 eV that the coupling adds to the gap in r²SCAN+U on this structure.", "The coupling changes the ground state's gap by at most a third, and on average narrows its direct gaps by under a third of the least one, so the bands are taken not to be inverted by it.", "The remaining notes are on the crystal's structure and ground state.", "The ground state's band edges weren't searched for again with spin–orbit coupling, so its gap with that may be too wide."]}, "run_times": {"this_property": ["HSE06 single point with band energies, 3 runs (36 atoms, 20 k-points, spin-polarised): from 2.6 min to 3.2 min (both of those: bands at 8 k-points) on 32 vCPUs (Intel Xeon), summing to 8.5 min.", "PBEsol+U single point, 2 runs (36 atoms, 6 k-points, spin-polarised): 43 to 61 s each on 4 vCPUs (Intel Xeon).", "PBEsol+U search for the lowest filling of the orbitals (36 atoms, 6 k-points, spin-polarised, light settings): 43 s on 4 vCPUs (Intel Xeon).", "Together these used 4.7 vCPU-hours."]}}